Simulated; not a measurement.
{"formula": "CaYCuSeS2", "space_group": "Cmcm", "property": "large polarons", "method": {"name": "r²SCAN, by Fröhlich's model and Feynman's solution of it, from the band masses, the Born charges and the vibrations at Γ", "program": "dft", "known_error": "In our tests on six simple semiconductors and halides, the electrons' coupling lay within 20% of the value that follows from measurements in five (listed by Devreese, arXiv:cond-mat/0004497) and was half of it in CuCl (whose measured phonon we took from memory), and holes, edges of d or f bands and compounds of Pb, Bi or Po weren't tested."}, "notes": ["Spin–orbit coupling is left out. Where an edge is made of the levels of Se, other than s levels, it can change that carrier's mass severalfold, and the other values change with the mass.", "Masses are in electron masses, at the polar phonons' energy from each band edge, and α is the Fröhlich coupling. The model leaves out short-range forces, which can trap a carrier whatever its α.", "Here k is in the reciprocal vectors of the cell that is given.", "The remaining notes are on the crystal's structure and ground state.", "r²SCAN puts Cu's and Ag's filled d levels too high, so such a compound's gap is typically 0.6 to 1.1 eV too narrow, and can close."], "caution": "Some of these results are doubtful; see the notes after them.", "structure": {"cell": {"a": 3.881, "b": 12.866, "c": 10.539}, "sites": [["Ca", "4c", 0, 0.2316, 0.25], ["Y", "4a", 0, 0, 0], ["Cu", "4c", 0, 0.5242, 0.25], ["Se", "4c", 0, 0.9058, 0.25], ["S", "8f", 0, 0.3651, 0.5788]], "relaxed_in": "r²SCAN", "starting_structure": "a calculated one from the Open Quantum Materials Database"}, "values": {"electron_frohlich_coupling": 1.89, "electron_polaron_binding_meV": 64, "electron_polaron_mass_m_e": 1.3, "hole_frohlich_coupling": 2.01, "hole_polaron_binding_meV": 69, "hole_polaron_mass_m_e": 1.6, "mean_longitudinal_polar_phonon_meV": 33}, "ground_state": {"method": "r²SCAN", "program": "dft", "energy_above_hull_meV_per_atom": 11, "magnetic_order": "none"}, "notes_on_the_results": {"notes": ["ε∞ is 6.32 and ε₀ is 15.1, and 1/ε∞ − 1/ε₀, as a mean over directions, is 0.0916. The longitudinal polar modes that screen most lie between 24 and 39 meV.", "Electrons, at the zone-boundary point k = (0, 1, 0): the conductivity mass is 0.84, and α uses ⟨√m⟩² = 1.0. Summed over the polar modes, α is 1.89, and with a mean phonon of 33 meV the length √(ħ/2mω) is 10.8 Å. The polaron is bound by 63.9 meV, and its mass is 1.3. With the band's anisotropy, the coupling is taken to add to the polaron's mass as α = 2.30 would in a round band. By direction and band, the masses run from about 0.40 to 2.6 or more, so one mass stands for them only roughly.", "Holes, at Γ: the conductivity mass is 0.96, and α uses ⟨√m⟩² = 1.1, over 2 bands. Summed over the polar modes, α is 2.01, and with a mean phonon of 33 meV the length √(ħ/2mω) is 10.0 Å. The polaron is bound by 68.5 meV, and its mass is 1.6. With the band's anisotropy, the coupling is taken to add to the polaron's mass as α = 2.49 would in a round band. The bands' mixing, which is left out, would make the polaron heavier. By direction and band, the masses run from about 0.36 to 5.5 or more, so one mass stands for them only roughly. At 0.49 Å⁻¹ from this edge the band is still within 0.05 eV of it, where even the heaviest fitted mass would put it 0.16 eV away. So the band is flatter along that way than the model takes it to be, or has another valley there, and these carriers' values are rough.", "With so narrow a calculated gap, ε∞ and a light band's mass can be far off, and the polarons' values with them."]}, "run_times": {"this_property": ["r²SCAN DFPT Γ-point phonons, permittivity and Born charges with their ground state (12 atoms, 81 k-points, further k-points of its own for the field's response): 55 s on 16 vCPUs (AMD EPYC).", "r²SCAN single point with band energies, 2 runs (12 atoms, 48 k-points, bands at 56 k-points): 21 to 23 s each on 4 vCPUs (AMD EPYC).", "Together these used 18 vCPU-minutes."]}}